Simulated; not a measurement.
{"formula": "SrMgCo2F8", "space_group": "P2/m", "property": "surface energy and band edges", "of": {"face": "(1 0 -1)", "termination": "F, with F at 0.24 Å and 2 F at 1.28 Å beneath it as cut"}, "method": {"name": "r²SCAN+U (U = 2.3 eV on Co) on a slab, with HSE06 for the band edges that are marked so", "program": "dft", "known_error": "Magnets with a gap are untested, and on ten faces of other crystals ionisation energies were on average 0.8 eV too low in r²SCAN and 0.4 eV off in HSE06, and up to 1.7 and 1.1 too low. No slab in those tests had a U."}, "notes": ["The slab was started in the crystal's magnetic order, and no other was tried at the face.", "The band edges are the crystal's own, and leave out the face's states in the gap.", "The moments are sizes, for each element's outermost atoms, however deep those lie. Each is within a sphere whose radius is about 0.4 of its atom's shortest bond, so a change in that bond at the face changes the value by that alone.", "The cut breaks 4.5 Mg–F (2.09 Å) and 4.5 Sr–F (2.34 Å) bonds per nm², for the two new faces together.", "The slab is bare and stoichiometric. A learned potential (PET-OMat) chose its cut and starting positions, from which r²SCAN+U relaxed it, with its middle held. A reconstruction may have been missed.", "The remaining notes are on the crystal's structure and ground state.", "In our tests on five chlorides and bromides, the gap in r²SCAN with a U was up to 1.5 eV too narrow. We have tested no fluoride, whose gap may be several eV too narrow.", "r²SCAN+U can choose the wrong magnetic order, or give one to a crystal that really has none."], "caution": "Some of these results are doubtful; see the notes after them.", "structure": {"cell": {"a": 4.799, "b": 6.686, "c": 4.887, "beta": 92.13}, "sites": [["Sr", "1a", 0, 0, 0], ["Mg", "1b", 0, 0.5, 0], ["Co", "2l", 0.5, 0.2657, 0.5], ["F", "2m", 0.3681, 0, 0.7], ["F", "2n", 0.3136, 0.5, 0.714], ["F", "4o", 0.1864, 0.2878, 0.2207]], "relaxed_in": "r²SCAN+U (U = 2.3 eV on Co)", "starting_structure": "a calculated one from the Alexandria database", "slab": {"atoms": 120, "thickness_A": 17.4, "surface_cell": {"a": 9.48, "b": 9.48, "gamma": 90.3}}}, "values": {"surface_energy_J_per_m2": 0.4, "ionisation_energy_eV": 6.76, "electron_affinity_eV": 2.73, "ionisation_energy_hse06_eV": 7.28, "electron_affinity_hse06_eV": 2.09, "gap_at_face_eV": 3.77, "filled_surface_states_above_valence_top_eV": 0.26, "tensile_surface_stress_averaged_over_directions_N_per_m": 1.0, "outer_atoms_move_out_from_slab_middle_A": {"F": -0.19}, "moment_within_spheres_of_topmost_atoms_μB": {"Co": 2.62}, "their_moment_within_spheres_in_the_crystal_μB": {"Co": 2.63}}, "ground_state": {"method": "r²SCAN+U", "program": "dft", "energy_above_hull_meV_per_atom": 79, "magnetic_order": "antiferromagnetic"}, "notes_on_the_results": {"notes": ["In HSE06 the crystal and the slab may have their open shells in different states, so its band edges are less sure.", "In the slab's middle, the orbitals that have a U started from the crystal's own filling. Near its faces they went on from a thinner slab's, which had started from that too. The free atoms were slightly shaken. Some or all of the outer Co ions ended in another filling than the crystal's. The outer ions' other fillings weren't searched, and one may lie lower."]}, "run_times": {"this_property": ["The learned potential PET-OMat, first guess at the structure, which DFT may not use (24 atoms): 11 s on 4 vCPUs (AMD EPYC).", "The learned potential PET-OMat, screening and relaxations of candidate slabs, 4 runs: from 2.3 min (at most 96 atoms, 1 face) to 9.8 min (at most 96 atoms, 11 faces) on 16 vCPUs (AMD EPYC), summing to 21 min.", "r²SCAN+U relaxation in a fixed cell, 13 runs (spin-polarised): from 45 s (24 atoms, 63 k-points, 5 steps) to 10 min (96 atoms, 4 k-points, cell with vacuum, 25 steps) on 16 vCPUs, summing to 51 min.", "r²SCAN+U single point, 16 runs (spin-polarised): from 9 s (24 atoms, 63 k-points) to 8.3 min (120 atoms, 9 k-points, cell with vacuum) on 16 vCPUs, summing to 46 min.", "r²SCAN+U single point with band energies, 4 runs (9 k-points, spin-polarised, cell with vacuum): from 7.7 min (144 atoms, bands at 17 k-points) to 12 min (120 atoms, bands at 14 k-points) on 16 vCPUs, summing to 41 min.", "r²SCAN+U single point with band energies, 2 runs (24 atoms, bands at 1 k-point, spin-polarised): 41 s (16 k-points) and 50 s (30 k-points) on 4 vCPUs (Intel Xeon).", "HSE06 single point (24 atoms, 16 k-points, spin-polarised): 37 s on 16 vCPUs (AMD EPYC).", "HSE06 single point, 2 runs (72 atoms, 4 k-points, spin-polarised, cell with vacuum): 4.3 to 7.6 h each on 32 vCPUs (Intel Xeon).", "Together these used 422 vCPU-hours.", "These runs were for 5 cuts of its faces together."]}}